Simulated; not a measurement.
{"formula": "LuB2", "space_group": "P6/mmm", "property": "relaxed structure and ground state", "method": {"name": "SCAN", "program": "VASP 6.6.1", "in_general": "The crystal is relaxed with density functional theory in VASP, a plane-wave PAW code, using SCAN, a meta-GGA functional, with spin. DFT starts from a learned potential's guess (PET-MAD or PET-OMat) where that lies near the starting structure, and from the starting structure too where the guess goes far. A few collinear magnetic orders are tried wherever a moment survives, and the relaxation keeps the starting symmetry unless such an order lowers it. All this is at 0 K, for perfectly ordered crystals, without zero-point energy, spin–orbit coupling, a Hubbard U or long-range dispersion forces. VASP gives the energies, forces and stresses, and our own optimiser moves the atoms and the cell, with the stress corrected for the finite cutoff."}, "structure": {"cell": {"a": 3.219, "c": 3.692}, "sites": [["Lu", "1a", 0, 0, 0], ["B", "2d", "1/3", "2/3", 0.5]], "relaxed_in": "SCAN", "starting_structure": "a measured one from the Crystallography Open Database", "before_relaxation": {"space_group": "P6/mmm", "cell": {"a": 3.244, "c": 3.706}, "sites": [["Lu", "1a", 0, 0, 0], ["B", "2d", "1/3", "2/3", 0.5]]}}, "values": {"volume_Å3_per_atom": 11.04, "density_g_per_cm3": 9.85, "formation_energy_eV_per_atom": -0.733, "band_gap_eV": 0.0, "magnetic_order": "none"}, "measured": ["Measured at an unlisted temperature: a = 3.244 Å and c = 3.706 Å (High Temperatures-High Pressures 22, 453, 1990; COD 1510749). The relaxed volume is 1.9% smaller."], "notes_on_the_results": {"notes": ["Relaxed LuB₂: space group P6/mmm, 3 atoms in the primitive cell, 11.04 Å³ per atom, 9.85 g/cm³", "Neighbours: Lu has 12 B at 2.62 Å and 6 Lu at 3.22 Å. B has 3 B at 1.86 Å and 6 Lu at 2.62 Å.", "Formation energy: −0.733 eV per atom, from hcp Lu (space group P6_3/mmc, ferromagnetic in SCAN, unlike the real metal) and α-rhombohedral B (space group R-3m).", "Magnetism: no moments. No lower state came from starting with parallel spins.", "Band gap (SCAN): none, so it is a metal. The density of states at the Fermi level, averaged over about 0.1 eV, is 0.27 per eV per atom."]}, "run_times": {"this_calculation": ["VASP, SCAN single point, 3 runs (3 atoms, light settings): from 36 s (900 k-points) to 64 s (900 k-points, spin-polarised) on 4 vCPUs (AMD EPYC), summing to 2.4 min.", "The learned potential PET-OMat, finite-difference Hessian to precondition DFT's relaxation, 2 runs (3 atoms): 8 to 11 s each on 4 vCPUs (AMD EPYC).", "VASP, SCAN relaxation (3 atoms, 648 k-points, 3 steps): 2.5 min on 4 vCPUs (AMD EPYC).", "VASP, SCAN relaxation (3 atoms, 4,335 k-points, 3 steps): 2.5 min on 16 vCPUs (Intel Xeon).", "VASP, SCAN single point with band energies (3 atoms, 1,584 k-points, bands at 248 k-points): 3.2 min on 4 vCPUs (AMD EPYC).", "Together these used 74 vCPU-minutes."]}}